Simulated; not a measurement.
{"formula": "LaInPO", "space_group": "R-3m", "property": "Seebeck coefficient against doping and temperature", "of": {"carriers": "holes"}, "method": {"name": "Boltzmann equation at a constant relaxation time, on r²SCAN's bands with spin–orbit coupling", "program": "The DFT code and BoltzTraP2 26.3.1", "known_error": "In our only tests with gaps over 1 eV in r²SCAN, on three oxides and TiCoSb, whose gaps reach 2.2 eV, it fell short of all 14 measured coefficients, typically by a third. Our checks add no k-points between the lines that a note describes, so a value can occasionally be off by several times what they show, above all where many bands cross near an edge, as in a supercell."}, "notes": ["Each mass is that of one parabolic band with as many holes and the same conductivity or Seebeck coefficient.", "The values without an axis are for grains of all orientations side by side.", "While one sign of carrier conducts, the coefficient depends on how the relaxation time changes with energy, and not on its length. The second set of values has scattering in proportion to the density of states, which in doped crystals missed measurements by more, nearly always falling short, and sometimes had the wrong sign.", "The highest power factor is sought among the dopings of 10¹⁷ to 10²¹ per cm³ that give the coefficient the carriers' own sign, and leave the Fermi level within 0.5 eV of the gap.", "Doping only moves the Fermi level in the static crystal's bands, which is crude at 10²¹ per cm³. Phonon drag and polarons are left out, and whether the crystal can be so doped or so heated isn't calculated.", "The remaining notes are on the crystal's structure and ground state.", "The gap in r²SCAN is typically 20 to 30% too narrow, by our tests."], "structure": {"cell": {"a": 4.064, "c": 36.991}, "sites": [["La", "6c", 0, 0, 0.2077], ["In", "6c", 0, 0, 0.0377], ["P", "6c", 0, 0, 0.4022], ["O", "6c", 0, 0, 0.1428]], "relaxed_in": "r²SCAN", "starting_structure": "a guess, made by putting other elements into another crystal's structure, and relaxing or resizing it with learned potentials"}, "values": {"net_doping_per_cm3": [1e+18, 1e+19, 1e+20, 1e+21], "seebeck_coefficient_microvolt_per_K": {"300 K": [602, 404, 209, 55], "600 K": [677, 479, 282, 104], "900 K": [722, 523, 326, 140]}, "seebeck_coefficient_with_scattering_by_density_of_states_microvolt_per_K": {"300 K": [574, 376, 179, 47], "600 K": [656, 458, 263, 114], "900 K": [714, 516, 320, 147]}, "seebeck_coefficient_by_axis_microvolt_per_K": {"a": {"300 K": [657, 459, 262, 96], "600 K": [734, 535, 337, 140], "900 K": [767, 569, 370, 169]}, "c": {"300 K": [577, 379, 181, -26], "600 K": [620, 421, 221, -5], "900 K": [641, 443, 242, 20]}}, "conductivity_over_relaxation_time_1e18_per_ohm_m_s": {"300 K": [0.017, 0.17, 1.6, 11], "600 K": [0.013, 0.13, 1.3, 10], "900 K": [0.012, 0.12, 1.1, 10]}, "conductivity_over_relaxation_time_by_axis_1e18_per_ohm_m_s": {"a": {"300 K": [0.0078, 0.078, 0.83, 11], "600 K": [0.01, 0.1, 1.0, 12], "900 K": [0.011, 0.11, 1.1, 12]}, "c": {"300 K": [0.034, 0.34, 3.1, 11], "600 K": [0.02, 0.2, 1.8, 7.8], "900 K": [0.013, 0.13, 1.2, 5.8]}}, "undoped_seebeck_coefficient_microvolt_per_K": {"900 K": -120}, "undoped_seebeck_coefficient_with_scattering_by_density_of_states_microvolt_per_K": {"900 K": 190}, "undoped_seebeck_coefficient_by_axis_microvolt_per_K": {"a": {"900 K": -253}, "c": {"900 K": 259}}, "undoped_conductivity_over_relaxation_time_1e18_per_ohm_m_s": {"900 K": 9.1e-05}, "undoped_conductivity_over_relaxation_time_by_axis_1e18_per_ohm_m_s": {"a": {"900 K": 0.0001}, "c": {"900 K": 7.1e-05}}, "undoped_carriers_of_each_sign_per_cm3": {"900 K": 3600000000000000.0}, "fermi_level_below_the_valence_band_top_eV": {"300 K": [-0.13, -0.07, 0.0, 0.12], "600 K": [-0.3, -0.18, -0.06, 0.11], "900 K": [-0.5, -0.32, -0.13, 0.09]}, "conductivity_mass_in_electron_masses": {"300 K": [1.7, 1.7, 1.8, 2.5], "600 K": [2.1, 2.1, 2.2, 2.7], "900 K": [2.4, 2.4, 2.5, 2.8]}, "seebeck_mass_in_electron_masses": {"300 K": [2.3, 2.3, 2.2, 1.9], "600 K": [2.1, 2.1, 2.0, 1.9], "900 K": [2.0, 2.0, 1.9, 1.9]}, "highest_power_factor_over_relaxation_time_1e10_W_per_m_K2_s": {"300 K": 7.3, "600 K": 14, "900 K": 21}, "doping_at_that_power_factor_per_cm3": {"300 K": 2e+20, "600 K": 4e+20, "900 K": 7e+20}, "seebeck_coefficient_at_that_power_factor_microvolt_per_K": {"300 K": 169, "600 K": 172, "900 K": 169}, "gap_of_these_bands_eV": 1.9}, "ground_state": {"method": "r²SCAN", "program": "dft", "energy_above_hull_meV_per_atom": 0, "magnetic_order": "none"}, "notes_on_the_results": {"notes": ["The bands have a gap of 1.90 eV, against a gap of 1.90 eV without spin–orbit coupling. r²SCAN puts empty f bands too low and filled ones too high, so these results would be unreliable if the narrow f bands of La lay near a band edge, which this calculation doesn't tell.", "The sums count the calculated bands' states within 1.2 eV of the band edges, with BoltzTraP2's limit on the Fermi function's argument (fd._FD_XMAX) set to 60. For the second set, our script finds the mean squared velocity at each energy in bins of 0.005 meV, on up to eight randomly shifted k-meshes.", "BoltzTraP2 interpolated the bands from 1,289 k-points that symmetry leaves distinct, and misses further points near the edges by about 1 meV. The crystal's lattice planes lie up to 12.3 Å apart, so each k-point near a band edge was put on a line of 16 across the zone, at right angles to those planes. As a check, the sums were repeated with lines of half as many, and with a Fourier series that is smoother from one line to the next, each time with other random shifts. That changes the given tables of Seebeck coefficients and conductivities by 1% or less, with a coefficient's size taken as at least 86 μV/K and at most 500.", "The undoped values hang on the gap, and the coefficient above all on the assumption that electrons and holes have the same relaxation time. At 900 K the two sets disagree even in its sign, so the bands alone don't settle it. At 900 K they hold only for a perfect crystal, since a real one's defects can outnumber so few carriers. At 300 and 600 K so few carriers cross the gap that they aren't given."]}, "run_times": {"this_property": ["r²SCAN+SOC single point with band energies, 2 runs (8 atoms, 64 k-points): 10 s (bands at 30 k-points) and 26 s (bands at 162 k-points) on 16 vCPUs (AMD EPYC).", "r²SCAN+SOC single point with band energies (8 atoms, 64 k-points, bands at 3 k-points): 17 s on 4 vCPUs (Intel Xeon).", "r²SCAN+SOC single point with band energies, 5 runs (8 atoms, 64 k-points, bands at 228 k-points): 89 s to 4.5 min each on 4 vCPUs (Intel Xeon), summing to 15 min.", "BoltzTraP2, band interpolation and Boltzmann transport, 3 runs (8 atoms, 10 bands): from 20 s (653 irreducible k-points) to 29 s (1,289 irreducible k-points) on 4 vCPUs (AMD EPYC), summing to 77 s.", "Together these used 75 vCPU-minutes."]}}